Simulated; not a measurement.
{"material": "CaAg on SiGe(001)", "family": "metallic compounds on silicon and germanium", "design": {"semiconductor": "SiGe", "face": "(001)", "contact": "CaAg"}, "name": "CaAg on SiGe(001)", "semiconductor": "SiGe", "semiconductor_face": "(001)", "contact": "CaAg", "contact_structure": "relaxed from COD 1509163", "contact_space_group": "Cmcm", "spin": "none, so any magnetic order is left out", "terminating_element": null, "segregated_element": null, "method": "Periodic cells of alternating semiconductor and contact, each with two interfaces and its own orientation of the contact, which takes the strain. The learned potential PET-MAD chose each cell's endings and arrangement. Our DFT code then relaxed all but the semiconductor's middle in r²SCAN (PAW, 480 eV). A barrier joins r²SCAN's Fermi level to the bulk's HSE06 band edges through the electrostatic potential in that middle, with spin–orbit coupling in the valence edge. It and the interface energy are means of the cell's two interfaces. The interface energy is against the bulk semiconductor and the strained contact, whose strain energy is the learned potential's, at the chemical potentials given, which are in the middle of any range that is left free, and against the pure element for any added atoms. That with no reservoir has each cell at the potentials that favour it least, of those that the two crystals allow. A relaxation has settled once its forces are under 0.12 eV/Å and the next step promises under 0.03 eV, or once they are under 0.35 eV/Å and two steps have gained under 0.03 eV.", "check_against_measurements": {"summary": "This method failed its comparison with measurements on such contacts. Against published barriers of 12 compound contacts on Si and Ge, half of them sputtered nitrides and most with one reading, it was 0.30 eV off (root mean square). The difference between two contacts was 0.36 eV off, which is worse than the 0.26 eV of predicting none, and had the right sign in only 7 of 18 pairs that differ by 0.2 eV or more. Three of the nitrides, including the worst miss, had an amorphous layer at the interface, which the calculation lacks, but it fails without them too. SiGe and interface energies are unchecked. So these values are this method's, and aren't known to be a real contact's.", "properties": {}}, "notes": ["every interface is clean and at 0 K; the search lets the outer 3 to 4 Å of each crystal mix, which for a reactive metal can take up most or all of the contact, as that may be only 11 Å thick", "the search is short and can miss the lowest arrangement, and the barriers have no image lowering or band bending", "the k-mesh is shifted to leave out the zone's centre, so states at a band's very edge aren't sampled; a negative barrier means that the Fermi level lies in the band, and its size is rough", "VASP supplied the band edges' small steps from the k-mesh to the true extrema, and the spin–orbit shift", "SiGe is an ordered crystal, which stands for the alloy with equal parts"], "caution": "Some of these results are doubtful; see the notes after them.", "electron_barrier_eV": 0.35, "hole_barrier_eV": 0.68, "hse06_band_gap_eV": 1.03, "interface_energy_J_per_m2": -0.3, "interface_energy_with_no_reservoir_J_per_m2": -0.11, "values_are": "means over the cells", "cells_without_a_result": 0, "barrier_standard_error_eV": 0.07, "barrier_standard_error_is": "from the 0.14 eV by which such a contact's cells usually scatter", "chemical_potentials_against_the_elements_eV": {"Si": 0.01, "Ge": 0.01, "Ca": -0.31, "Ag": -0.31}, "cells": [{"contact_face": "(010)", "contact_strains_percent": [6.7, -5.1], "area_angstrom2": 76.9, "formula": "Ag16Ca25Ge52Si49", "electron_barrier_eV": 0.21, "hole_barrier_eV": 0.83, "interface_energy_J_per_m2": -0.42, "k_mesh": [4, 4, 1], "largest_force_eV_per_angstrom": 0.061, "relaxation_settled": true, "thickest_mixed_layer_angstrom": 2.5, "contact_atoms": 41, "contact_atoms_over_3.6_angstrom_from_the_semiconductors": 21, "structure_from_the_learned_potential": {"lattice_angstrom": [[3.921, 7.841, 0.0], [-7.841, 3.921, 0.0], [0.314, -0.532, 42.955]], "species": ["Ag", "Ag", "Ag", "Ag", "Ca", "Ca", "Ca", "Ca", "Ge", "Ge", "Ca", "Ca", "Ca", "Ca", "Ge", "Ge", "Ge", "Ge", "Ge", "Si", "Si", "Si", "Si", "Si", "Ge", "Ge", "Ge", "Ge", "Ge", "Si", "Si", "Si", "Si", "Si", "Ge", "Ge", "Ge", "Ge", "Ge", "Si", "Si", "Si", "Si", "Si", "Ge", "Ge", "Ge", "Ge", "Ge", "Si", "Si", "Si", "Si", "Si", "Ge", "Ge", "Ge", "Ge", "Ge", "Si", "Si", "Si", "Si", "Si", "Ge", "Ge", "Ge", "Ge", "Ge", "Si", "Si", "Si", "Si", "Si", "Ge", "Ge", "Ge", "Ge", "Ge", "Si", "Si", "Si", "Si", "Si", "Ge", "Ge", "Ge", "Ge", "Ge", "Si", "Si", "Si", "Si", "Si", "Ge", "Ge", "Ge", "Ge", "Ge", "Si", "Si", "Si", "Si", "Si", "Ge", "Ge", "Ge", "Ge", "Ge", "Ca", "Ca", "Ca", "Ca", "Ca", "Si", "Si", "Si", "Si", "Ca", "Ca", "Ca", "Ca", "Ag", "Ag", "Ag", "Ag", "Ag", "Ag", "Ag", "Ag", "Ca", "Ca", "Ca", "Ca", "Ca", "Ca", "Ca", "Ca", "Ag", "Ag", "Ag", "Ag"], "cartesian_positions_angstrom": [[0.692, 3.456, -18.0], [-3.228, 5.319, -17.937], [2.657, 7.213, -17.903], [-1.248, 9.356, -17.731], [-4.124, 8.191, -17.706], [-2.197, 2.52, -17.286], [-6.274, 4.442, -17.127], [-0.178, 6.25, -16.482], [1.795, 3.898, -15.61], [2.14, 8.11, -15.482], [-4.027, 5.861, -14.703], [-3.722, 9.722, -14.686], [-0.04, 9.648, -14.211], [-0.024, 2.166, -14.05], [-5.876, 3.908, -13.413], [-1.907, 7.33, -13.296], [-1.932, 4.437, -13.273], [1.893, 4.534, -13.136], [1.956, 7.22, -13.12], [-3.949, 4.016, -11.898], [-3.83, 11.671, -11.864], [-3.878, 7.824, -11.87], [-0.041, 7.716, -11.792], [-0.061, 4.082, -11.75], [-3.896, 1.978, -10.525], [-0.015, 1.96, -10.501], [-3.835, 9.764, -10.399], [-3.992, 5.902, -10.409], [-0.006, 5.908, -10.233], [-1.963, 1.96, -9.086], [-1.892, 9.797, -9.037], [-5.932, 5.894, -9.035], [2.029, 5.878, -8.988], [-2.032, 5.898, -8.986], [-5.88, 3.924, -7.649], [-1.979, 3.905, -7.647], [1.98, 7.862, -7.642], [-5.887, 7.834, -7.615], [-1.954, 7.857, -7.612], [0.016, 7.84, -6.243], [-3.928, 3.918, -6.245], [-3.921, 7.844, -6.234], [0.009, 0.004, -6.244], [-0.017, 3.922, -6.245], [-3.921, 1.96, -4.852], [-3.921, 5.881, -4.852], [-3.921, 9.802, -4.852], [0.0, 1.96, -4.852], [0.0, 5.881, -4.852], [1.96, 5.881, -3.465], [-1.96, 1.96, -3.465], [-1.96, 5.881, -3.465], [-1.96, 9.802, -3.465], [-5.881, 5.881, -3.465], [1.96, 7.841, -2.079], [-1.96, 3.921, -2.079], [-1.96, 7.841, -2.079], [-5.881, 3.921, -2.079], [1.96, 3.921, -2.079], [-3.921, 7.841, -0.693], [0.0, 0.0, -0.693], [0.0, 3.921, -0.693], [0.0, 7.841, -0.693], [-3.921, 3.921, -0.693], [-3.921, 9.802, 0.693], [0.0, 1.96, 0.693], [0.0, 5.881, 0.693], [-3.921, 1.96, 0.693], [-3.921, 5.881, 0.693], [-1.96, 5.881, 2.079], [-1.96, 9.802, 2.079], [-5.881, 5.881, 2.079], [1.96, 5.881, 2.079], [-1.96, 1.96, 2.079], [-1.96, 7.841, 3.465], [-5.881, 3.921, 3.465], [1.96, 3.921, 3.465], [1.96, 7.841, 3.465], [-1.96, 3.921, 3.465], [0.0, 3.921, 4.852], [0.0, 7.841, 4.852], [-3.921, 3.921, 4.852], [-3.921, 7.841, 4.852], [0.0, 0.0, 4.852], [-0.003, 5.88, 6.242], [-3.936, 1.963, 6.244], [-3.919, 5.879, 6.244], [-3.919, 9.798, 6.244], [0.014, 1.957, 6.238], [-1.958, 1.971, 7.602], [1.96, 5.833, 7.626], [-1.962, 5.922, 7.638], [-5.872, 5.836, 7.649], [-1.972, 9.816, 7.661], [1.964, 7.828, 8.941], [-1.962, 3.942, 8.976], [-5.889, 7.778, 9.027], [-1.962, 7.877, 9.063], [-5.881, 3.906, 9.11], [0.063, 7.884, 10.389], [-0.035, 3.874, 10.399], [3.834, 7.873, 10.454], [-3.947, 7.823, 10.474], [-3.849, 3.884, 10.476], [0.139, 5.885, 11.709], [-4.306, 9.786, 11.818], [-3.659, 5.882, 11.862], [-0.365, 1.959, 11.898], [-3.546, 1.939, 11.905], [-5.895, 3.896, 12.862], [-1.744, 7.694, 13.198], [1.776, 3.982, 13.252], [-1.81, 4.074, 13.436], [1.843, 7.729, 13.549], [-3.588, 9.823, 14.207], [-4.288, 5.768, 14.277], [0.032, 5.818, 15.337], [-3.868, 7.797, 15.38], [1.069, 2.99, 16.646], [-0.997, 8.598, 16.669], [-2.774, 5.028, 16.754], [2.846, 6.57, 16.77], [-1.926, 1.866, 17.396], [-5.848, 3.845, 17.535], [0.036, 5.8, 17.822], [-3.887, 7.766, 17.846], [0.006, 0.91, 19.191], [-3.859, 2.84, 19.176], [1.976, 4.819, 19.474], [-1.9, 6.797, 19.468], [1.044, 7.831, 20.071], [-2.864, 9.775, 20.078], [-0.986, 3.769, 20.051], [-4.896, 5.739, 20.042], [-0.006, 0.894, 22.518], [-3.885, 2.837, 22.526], [1.935, 4.879, 22.547], [-1.814, 6.742, 22.545], [0.996, 7.797, 23.373], [-2.86, 9.789, 23.274], [-0.955, 3.839, 23.254], [-4.919, 5.714, 23.186]]}, "structure_relaxed_in_r2scan": {"lattice_angstrom": [[3.921, 7.841, 0.0], [-7.841, 3.921, 0.0], [0.305, -0.523, 42.96]], "species": ["Ag", "Ag", "Ag", "Ag", "Ca", "Ca", "Ca", "Ca", "Ge", "Ge", "Ca", "Ca", "Ca", "Ca", "Ge", "Ge", "Ge", "Ge", "Ge", "Si", "Si", "Si", "Si", "Si", "Ge", "Ge", "Ge", "Ge", "Ge", "Si", "Si", "Si", "Si", "Si", "Ge", "Ge", "Ge", "Ge", "Ge", "Si", "Si", "Si", "Si", "Si", "Ge", "Ge", "Ge", "Ge", "Ge", "Si", "Si", "Si", "Si", "Si", "Ge", "Ge", "Ge", "Ge", "Ge", "Si", "Si", "Si", "Si", "Si", "Ge", "Ge", "Ge", "Ge", "Ge", "Si", "Si", "Si", "Si", "Si", "Ge", "Ge", "Ge", "Ge", "Ge", "Si", "Si", "Si", "Si", "Si", "Ge", "Ge", "Ge", "Ge", "Ge", "Si", "Si", "Si", "Si", "Si", "Ge", "Ge", "Ge", "Ge", "Ge", "Si", "Si", "Si", "Si", "Si", "Ge", "Ge", "Ge", "Ge", "Ge", "Ca", "Ca", "Ca", "Ca", "Ca", "Si", "Si", "Si", "Si", "Ca", "Ca", "Ca", "Ca", "Ag", "Ag", "Ag", "Ag", "Ag", "Ag", "Ag", "Ag", "Ca", "Ca", "Ca", "Ca", "Ca", "Ca", "Ca", "Ca", "Ag", "Ag", "Ag", "Ag"], "cartesian_positions_angstrom": [[0.69, 3.441, -18.034], [-3.252, 5.293, -17.964], [2.668, 7.23, -17.965], [-1.261, 9.381, -17.773], [-4.123, 8.192, -17.702], [-2.196, 2.495, -17.286], [-6.304, 4.458, -17.142], [-0.142, 6.278, -16.654], [1.808, 3.89, -15.574], [2.161, 8.067, -15.472], [-4.009, 5.819, -14.77], [-3.73, 9.721, -14.675], [-0.071, 9.587, -14.252], [-0.031, 2.153, -14.02], [-5.877, 3.88, -13.358], [-1.916, 7.277, -13.256], [-1.924, 4.472, -13.249], [1.903, 4.518, -13.125], [1.973, 7.264, -13.099], [-3.946, 4.011, -11.877], [-3.827, 11.679, -11.811], [-3.89, 7.828, -11.835], [-0.028, 7.706, -11.767], [-0.058, 4.089, -11.724], [-3.899, 1.974, -10.514], [-0.015, 1.97, -10.477], [-3.841, 9.764, -10.375], [-3.985, 5.897, -10.393], [-0.001, 5.907, -10.215], [-1.966, 1.958, -9.074], [-1.894, 9.798, -9.021], [-5.925, 5.898, -9.021], [2.027, 5.876, -8.968], [-2.026, 5.894, -8.969], [-5.878, 3.926, -7.641], [-1.981, 3.901, -7.636], [1.981, 7.863, -7.632], [-5.887, 7.835, -7.604], [-1.951, 7.856, -7.605], [0.016, 7.839, -6.238], [-3.928, 3.919, -6.239], [-3.919, 7.844, -6.23], [0.011, 0.003, -6.24], [-0.016, 3.922, -6.24], [-3.921, 1.96, -4.852], [-3.921, 5.881, -4.852], [-3.921, 9.802, -4.852], [0.0, 1.96, -4.852], [0.0, 5.881, -4.852], [1.96, 5.881, -3.465], [-1.96, 1.96, -3.465], [-1.96, 5.881, -3.465], [-1.96, 9.802, -3.465], [-5.881, 5.881, -3.465], [1.96, 7.841, -2.079], [-1.96, 3.921, -2.079], [-1.96, 7.841, -2.079], [-5.881, 3.921, -2.079], [1.96, 3.921, -2.079], [-3.921, 7.841, -0.693], [0.0, 0.0, -0.693], [0.0, 3.921, -0.693], [0.0, 7.841, -0.693], [-3.921, 3.921, -0.693], [-3.921, 9.802, 0.693], [0.0, 1.96, 0.693], [0.0, 5.881, 0.693], [-3.921, 1.96, 0.693], [-3.921, 5.881, 0.693], [-1.96, 5.881, 2.079], [-1.96, 9.802, 2.079], [-5.881, 5.881, 2.079], [1.96, 5.881, 2.079], [-1.96, 1.96, 2.079], [-1.96, 7.841, 3.465], [-5.881, 3.921, 3.465], [1.96, 3.921, 3.465], [1.96, 7.841, 3.465], [-1.96, 3.921, 3.465], [0.0, 3.921, 4.852], [0.0, 7.841, 4.852], [-3.921, 3.921, 4.852], [-3.921, 7.841, 4.852], [0.0, 0.0, 4.852], [-0.006, 5.882, 6.24], [-3.938, 1.963, 6.241], [-3.919, 5.88, 6.24], [-3.921, 9.799, 6.241], [0.014, 1.958, 6.234], [-1.958, 1.974, 7.594], [1.956, 5.84, 7.623], [-1.965, 5.918, 7.636], [-5.872, 5.842, 7.64], [-1.975, 9.816, 7.654], [1.958, 7.836, 8.937], [-1.961, 3.94, 8.973], [-5.897, 7.783, 9.017], [-1.965, 7.88, 9.055], [-5.881, 3.908, 9.1], [0.062, 7.884, 10.386], [-0.038, 3.885, 10.4], [3.833, 7.89, 10.439], [-3.955, 7.82, 10.446], [-3.851, 3.873, 10.467], [0.172, 5.892, 11.702], [-4.343, 9.795, 11.784], [-3.6, 5.878, 11.83], [-0.34, 1.969, 11.9], [-3.573, 1.932, 11.909], [-5.89, 3.916, 12.894], [-1.741, 7.633, 13.265], [1.794, 4.046, 13.328], [-1.8, 4.063, 13.456], [1.844, 7.749, 13.586], [-3.592, 9.808, 14.183], [-4.266, 5.79, 14.268], [0.026, 5.828, 15.303], [-3.847, 7.811, 15.395], [1.076, 2.979, 16.669], [-0.98, 8.606, 16.697], [-2.776, 5.027, 16.763], [2.861, 6.562, 16.784], [-1.914, 1.864, 17.376], [-5.843, 3.845, 17.562], [0.044, 5.786, 17.837], [-3.887, 7.763, 17.867], [-0.002, 0.91, 19.175], [-3.841, 2.828, 19.144], [1.992, 4.813, 19.468], [-1.901, 6.801, 19.441], [1.05, 7.822, 20.064], [-2.851, 9.786, 20.071], [-0.975, 3.773, 20.051], [-4.899, 5.73, 20.046], [-0.034, 0.905, 22.523], [-3.878, 2.831, 22.523], [1.93, 4.9, 22.526], [-1.811, 6.749, 22.531], [0.966, 7.796, 23.4], [-2.852, 9.793, 23.262], [-0.97, 3.861, 23.27], [-4.926, 5.715, 23.204]]}}, {"contact_face": "(021)", "contact_strains_percent": [4.2, -1.6], "area_angstrom2": 92.2, "formula": "Ag24Ca30Ge55Si48", "electron_barrier_eV": 0.48, "hole_barrier_eV": 0.55, "interface_energy_J_per_m2": -0.3, "k_mesh": [4, 2, 1], "largest_force_eV_per_angstrom": 0.076, "relaxation_settled": true, "thickest_mixed_layer_angstrom": 2.7, "contact_atoms": 54, "contact_atoms_over_3.6_angstrom_from_the_semiconductors": 31, "structure_from_the_learned_potential": {"lattice_angstrom": [[-7.841, 0.0, 0.0], [-3.921, -11.762, 0.0], [-2.873, 2.215, 39.679]], "species": ["Ag", "Ag", "Ge", "Ag", "Ag", "Ag", "Ag", "Ca", "Ca", "Ca", "Ca", "Ca", "Ca", "Ge", "Ge", "Ge", "Ge", "Ge", "Ge", "Si", "Si", "Si", "Si", "Si", "Si", "Ge", "Ge", "Ge", "Ge", "Ge", "Ge", "Si", "Si", "Si", "Si", "Si", "Si", "Ge", "Ge", "Ge", "Ge", "Ge", "Ge", "Si", "Si", "Si", "Si", "Si", "Si", "Ge", "Ge", "Ge", "Ge", "Ge", "Ge", "Si", "Si", "Si", "Si", "Si", "Si", "Ge", "Ge", "Ge", "Ge", "Ge", "Ge", "Si", "Si", "Si", "Si", "Si", "Si", "Ge", "Ge", "Ge", "Ge", "Ge", "Ge", "Si", "Si", "Si", "Si", "Si", "Si", "Ge", "Ge", "Ge", "Ge", "Ge", "Ge", "Si", "Si", "Si", "Si", "Si", "Si", "Ge", "Ge", "Ge", "Ge", "Ge", "Ge", "Si", "Si", "Si", "Si", "Si", "Si", "Ge", "Ge", "Ge", "Ge", "Ge", "Ge", "Ca", "Ca", "Ca", "Ca", "Ca", "Ca", "Ag", "Ag", "Ag", "Ag", "Ag", "Ag", "Ca", "Ca", "Ca", "Ca", "Ca", "Ca", "Ag", "Ag", "Ag", "Ag", "Ag", "Ag", "Ca", "Ca", "Ca", "Ca", "Ca", "Ca", "Ag", "Ag", "Ag", "Ag", "Ag", "Ag", "Ca", "Ca", "Ca", "Ca", "Ca", "Ca"], "cartesian_positions_angstrom": [[-6.21, -10.078, -14.462], [-7.335, -6.218, -14.128], [-6.086, -1.524, -14.147], [-0.816, -2.246, -13.936], [-3.647, -9.625, -13.498], [-4.196, -5.637, -13.358], [-3.696, -2.562, -13.28], [-9.726, -7.651, -12.144], [-5.898, -7.933, -12.108], [-6.085, -3.879, -11.788], [-5.844, -11.708, -11.807], [-9.754, -11.596, -11.731], [-1.926, -4.057, -11.409], [-7.874, -1.856, -10.55], [-3.912, -1.876, -10.554], [-3.877, -9.391, -10.447], [-3.946, -6.294, -10.437], [-7.846, -9.437, -10.438], [-7.81, -6.264, -10.409], [-5.899, -1.942, -9.138], [-1.962, -1.922, -9.086], [-5.874, -9.709, -9.042], [-9.783, -9.725, -9.012], [-5.877, -5.949, -9.009], [-9.799, -5.99, -8.999], [-5.881, -0.001, -7.681], [-5.876, -3.901, -7.692], [-5.884, -11.734, -7.67], [-1.963, -3.914, -7.683], [-5.871, -7.84, -7.545], [-9.802, -7.859, -7.522], [-7.831, -7.841, -6.198], [-7.838, -3.925, -6.277], [-3.924, -7.842, -6.191], [-3.924, -3.923, -6.272], [-3.926, 0.012, -6.267], [0.001, 0.008, -6.268], [-7.841, -5.881, -4.852], [-7.841, -1.96, -4.852], [-3.921, -5.881, -4.852], [-3.921, -1.96, -4.852], [-7.841, -9.802, -4.852], [-3.921, -9.802, -4.852], [-5.881, -9.802, -3.465], [-5.881, -5.881, -3.465], [-9.802, -9.802, -3.465], [-1.96, -5.881, -3.465], [-1.96, -1.96, -3.465], [-5.881, -1.96, -3.465], [-5.881, -7.841, -2.079], [-5.881, -3.921, -2.079], [-9.802, -7.841, -2.079], [-1.96, -3.921, -2.079], [-5.881, -11.762, -2.079], [-9.802, -11.762, -2.079], [-3.921, -11.762, -0.693], [-3.921, -7.841, -0.693], [-7.841, -11.762, -0.693], [-7.841, -7.841, -0.693], [-7.841, -3.921, -0.693], [-3.921, -3.921, -0.693], [-3.921, -9.802, 0.693], [-3.921, -5.881, 0.693], [-7.841, -9.802, 0.693], [-7.841, -5.881, 0.693], [-7.841, -1.96, 0.693], [-3.921, -1.96, 0.693], [-5.881, -1.96, 2.079], [-9.802, -9.802, 2.079], [-1.96, -1.96, 2.079], [-5.881, -9.802, 2.079], [-5.881, -5.881, 2.079], [-1.96, -5.881, 2.079], [-9.802, -11.762, 3.465], [-9.802, -7.841, 3.465], [-5.881, -11.762, 3.465], [-5.881, -7.841, 3.465], [-5.881, -3.921, 3.465], [-1.96, -3.921, 3.465], [-3.921, -3.921, 4.852], [-7.841, -11.762, 4.852], [-7.841, -3.921, 4.852], [-3.921, -11.762, 4.852], [-3.921, -7.841, 4.852], [-7.841, -7.841, 4.852], [-3.919, -1.959, 6.239], [-7.832, -9.804, 6.242], [-7.839, -1.962, 6.241], [-3.93, -9.806, 6.24], [-3.926, -5.881, 6.242], [-7.841, -5.881, 6.246], [-9.804, -9.822, 7.61], [-1.966, -5.865, 7.632], [-5.879, -1.973, 7.631], [-1.96, -1.948, 7.629], [-5.882, -5.892, 7.644], [-5.881, -9.816, 7.653], [-9.812, -7.855, 8.97], [-5.886, -0.011, 9.004], [-1.969, -3.895, 9.017], [-5.876, -3.933, 9.025], [-5.874, -7.854, 9.04], [-1.957, -0.013, 9.05], [-7.882, -7.87, 10.4], [-7.848, -3.883, 10.418], [-3.883, -7.858, 10.435], [-3.947, -0.02, 10.435], [-7.817, -0.016, 10.453], [-3.92, -3.913, 10.455], [-7.94, -5.865, 11.796], [-7.935, -9.854, 11.85], [-3.786, -5.896, 11.847], [-3.817, -9.805, 11.876], [-7.757, -1.947, 11.894], [-4.032, -1.958, 11.898], [-5.931, -7.803, 12.902], [-5.912, -11.716, 13.165], [-5.918, -4.079, 13.128], [-1.921, -3.854, 13.165], [-9.617, -7.87, 13.155], [-9.876, -11.746, 13.44], [-3.662, -6.125, 14.626], [-4.034, -9.225, 14.694], [-4.14, -2.212, 14.731], [-8.32, -5.724, 15.278], [-6.974, -9.597, 15.393], [-1.514, -1.811, 15.632], [-4.323, -11.046, 16.984], [-5.653, -7.102, 16.734], [-6.744, -3.132, 16.731], [-9.591, -8.146, 16.894], [-2.896, -4.237, 16.965], [-4.086, -0.35, 17.121], [-6.871, -9.524, 18.304], [-8.11, -5.621, 18.188], [-1.489, -1.808, 18.447], [-4.166, -8.744, 19.017], [-5.412, -4.85, 19.008], [-6.63, -1.007, 19.043], [-9.294, -10.174, 20.309], [-2.789, -6.198, 20.263], [-3.986, -2.377, 20.394], [-6.668, -7.3, 20.511], [-7.882, -3.513, 20.57], [-5.268, -11.296, 20.638], [-4.03, -8.634, 21.809], [-5.256, -4.796, 21.907], [-6.464, -1.017, 21.86], [-9.19, -7.863, 22.438], [-2.558, -4.113, 22.656], [-3.824, -0.156, 22.625], [-6.594, -9.325, 23.795], [-7.722, -5.424, 23.918], [-1.011, -1.72, 23.947], [-3.883, -6.57, 24.133], [-4.958, -2.533, 24.281], [-10.412, -10.423, 23.958]]}, "structure_relaxed_in_r2scan": {"lattice_angstrom": [[-7.841, 0.0, 0.0], [-3.921, -11.762, 0.0], [-2.877, 2.228, 39.71]], "species": ["Ag", "Ag", "Ge", "Ag", "Ag", "Ag", "Ag", "Ca", "Ca", "Ca", "Ca", "Ca", "Ca", "Ge", "Ge", "Ge", "Ge", "Ge", "Ge", "Si", "Si", "Si", "Si", "Si", "Si", "Ge", "Ge", "Ge", "Ge", "Ge", "Ge", "Si", "Si", "Si", "Si", "Si", "Si", "Ge", "Ge", "Ge", "Ge", "Ge", "Ge", "Si", "Si", "Si", "Si", "Si", "Si", "Ge", "Ge", "Ge", "Ge", "Ge", "Ge", "Si", "Si", "Si", "Si", "Si", "Si", "Ge", "Ge", "Ge", "Ge", "Ge", "Ge", "Si", "Si", "Si", "Si", "Si", "Si", "Ge", "Ge", "Ge", "Ge", "Ge", "Ge", "Si", "Si", "Si", "Si", "Si", "Si", "Ge", "Ge", "Ge", "Ge", "Ge", "Ge", "Si", "Si", "Si", "Si", "Si", "Si", "Ge", "Ge", "Ge", "Ge", "Ge", "Ge", "Si", "Si", "Si", "Si", "Si", "Si", "Ge", "Ge", "Ge", "Ge", "Ge", "Ge", "Ca", "Ca", "Ca", "Ca", "Ca", "Ca", "Ag", "Ag", "Ag", "Ag", "Ag", "Ag", "Ca", "Ca", "Ca", "Ca", "Ca", "Ca", "Ag", "Ag", "Ag", "Ag", "Ag", "Ag", "Ca", "Ca", "Ca", "Ca", "Ca", "Ca", "Ag", "Ag", "Ag", "Ag", "Ag", "Ag", "Ca", "Ca", "Ca", "Ca", "Ca", "Ca"], "cartesian_positions_angstrom": [[-6.169, -10.096, -14.498], [-7.265, -6.249, -14.245], [-6.058, -1.586, -14.138], [-0.85, -2.231, -14.008], [-3.628, -9.617, -13.527], [-4.225, -5.625, -13.441], [-3.66, -2.59, -13.317], [-9.715, -7.574, -12.306], [-5.898, -7.941, -12.202], [-6.1, -3.873, -11.874], [-5.83, -11.767, -11.887], [-9.772, -11.596, -11.763], [-1.944, -4.048, -11.404], [-7.866, -1.871, -10.523], [-3.926, -1.877, -10.568], [-3.868, -9.295, -10.452], [-3.931, -6.396, -10.431], [-7.871, -9.332, -10.444], [-7.813, -6.334, -10.393], [-5.89, -1.945, -9.12], [-1.978, -1.922, -9.079], [-5.877, -9.694, -9.061], [-9.791, -9.717, -9.002], [-5.864, -5.966, -9.003], [-9.798, -6.008, -8.984], [-5.882, -0.005, -7.675], [-5.872, -3.905, -7.692], [-5.892, -11.729, -7.679], [-1.965, -3.914, -7.684], [-5.875, -7.848, -7.54], [-9.802, -7.863, -7.504], [-7.829, -7.844, -6.183], [-7.836, -3.931, -6.28], [-3.928, -7.845, -6.179], [-3.923, -3.931, -6.271], [-3.926, 0.018, -6.265], [-0.004, 0.015, -6.271], [-7.841, -5.881, -4.852], [-7.841, -1.96, -4.852], [-3.921, -5.881, -4.852], [-3.921, -1.96, -4.852], [-7.841, -9.802, -4.852], [-3.921, -9.802, -4.852], [-5.881, -9.802, -3.465], [-5.881, -5.881, -3.465], [-9.802, -9.802, -3.465], [-1.96, -5.881, -3.465], [-1.96, -1.96, -3.465], [-5.881, -1.96, -3.465], [-5.881, -7.841, -2.079], [-5.881, -3.921, -2.079], [-9.802, -7.841, -2.079], [-1.96, -3.921, -2.079], [-5.881, -11.762, -2.079], [-9.802, -11.762, -2.079], [-3.921, -11.762, -0.693], [-3.921, -7.841, -0.693], [-7.841, -11.762, -0.693], [-7.841, -7.841, -0.693], [-7.841, -3.921, -0.693], [-3.921, -3.921, -0.693], [-3.921, -9.802, 0.693], [-3.921, -5.881, 0.693], [-7.841, -9.802, 0.693], [-7.841, -5.881, 0.693], [-7.841, -1.96, 0.693], [-3.921, -1.96, 0.693], [-5.881, -1.96, 2.079], [-9.802, -9.802, 2.079], [-1.96, -1.96, 2.079], [-5.881, -9.802, 2.079], [-5.881, -5.881, 2.079], [-1.96, -5.881, 2.079], [-9.802, -11.762, 3.465], [-9.802, -7.841, 3.465], [-5.881, -11.762, 3.465], [-5.881, -7.841, 3.465], [-5.881, -3.921, 3.465], [-1.96, -3.921, 3.465], [-3.921, -3.921, 4.852], [-7.841, -11.762, 4.852], [-7.841, -3.921, 4.852], [-3.921, -11.762, 4.852], [-3.921, -7.841, 4.852], [-7.841, -7.841, 4.852], [-3.915, -1.958, 6.237], [-7.833, -9.801, 6.242], [-7.841, -1.963, 6.24], [-3.928, -9.804, 6.239], [-3.923, -5.88, 6.244], [-7.841, -5.88, 6.247], [-9.804, -9.81, 7.614], [-1.965, -5.862, 7.638], [-5.876, -1.962, 7.622], [-1.959, -1.953, 7.636], [-5.88, -5.89, 7.644], [-5.879, -9.82, 7.652], [-9.81, -7.844, 8.987], [-5.883, -0.003, 9.0], [-1.97, -3.898, 9.038], [-5.871, -3.919, 9.014], [-5.87, -7.857, 9.038], [-1.953, -0.016, 9.053], [-7.87, -7.868, 10.399], [-7.83, -3.886, 10.42], [-3.888, -7.851, 10.445], [-3.946, -0.023, 10.431], [-7.809, -0.003, 10.45], [-3.934, -3.918, 10.466], [-7.823, -5.867, 11.79], [-7.935, -9.855, 11.841], [-3.863, -5.892, 11.881], [-3.826, -9.806, 11.893], [-7.7, -1.936, 11.886], [-4.067, -1.952, 11.914], [-5.937, -7.827, 12.903], [-5.915, -11.712, 13.16], [-5.936, -4.084, 13.164], [-1.925, -3.874, 13.097], [-9.641, -7.843, 13.081], [-9.866, -11.712, 13.465], [-3.66, -6.127, 14.627], [-4.022, -9.23, 14.702], [-4.145, -2.217, 14.711], [-8.371, -5.696, 15.305], [-6.933, -9.613, 15.426], [-1.549, -1.805, 15.634], [-4.324, -11.045, 17.009], [-5.651, -7.106, 16.745], [-6.766, -3.124, 16.738], [-9.586, -8.164, 16.887], [-2.905, -4.223, 16.963], [-4.087, -0.355, 17.113], [-6.874, -9.524, 18.296], [-8.106, -5.627, 18.18], [-1.488, -1.824, 18.43], [-4.17, -8.743, 19.038], [-5.424, -4.846, 19.018], [-6.629, -1.02, 19.049], [-9.295, -10.174, 20.297], [-2.776, -6.207, 20.268], [-3.972, -2.375, 20.392], [-6.663, -7.311, 20.497], [-7.875, -3.51, 20.547], [-5.272, -11.294, 20.625], [-4.009, -8.648, 21.802], [-5.242, -4.797, 21.883], [-6.438, -1.025, 21.836], [-9.189, -7.88, 22.458], [-2.559, -4.102, 22.638], [-3.832, -0.151, 22.613], [-6.548, -9.343, 23.822], [-7.705, -5.435, 23.893], [-0.99, -1.688, 23.893], [-3.863, -6.576, 24.099], [-4.948, -2.536, 24.257], [-10.393, -10.444, 23.947]]}}, {"contact_face": "(130)", "contact_strains_percent": [4.9, -5.1], "area_angstrom2": 76.9, "formula": "Ag17Ca22Ge47Si40", "electron_barrier_eV": 0.41, "hole_barrier_eV": 0.62, "interface_energy_J_per_m2": -0.27, "k_mesh": [4, 4, 1], "largest_force_eV_per_angstrom": 0.059, "relaxation_settled": true, "thickest_mixed_layer_angstrom": 3.0, "contact_atoms": 39, "contact_atoms_over_3.6_angstrom_from_the_semiconductors": 17, "structure_from_the_learned_potential": {"lattice_angstrom": [[3.921, 7.841, 0.0], [-7.841, 3.921, 0.0], [0.474, -3.683, 37.706]], "species": ["Ca", "Ca", "Ca", "Ca", "Ag", "Ag", "Ge", "Ag", "Ca", "Ca", "Ca", "Ca", "Ag", "Ge", "Ge", "Ge", "Ge", "Ge", "Ca", "Si", "Si", "Si", "Si", "Si", "Ge", "Ge", "Ge", "Ge", "Ge", "Si", "Si", "Si", "Si", "Si", "Ge", "Ge", "Ge", "Ge", "Ge", "Si", "Si", "Si", "Si", "Si", "Ge", "Ge", "Ge", "Ge", "Ge", "Si", "Si", "Si", "Si", "Si", "Ge", "Ge", "Ge", "Ge", "Ge", "Si", "Si", "Si", "Si", "Si", "Ge", "Ge", "Ge", "Ge", "Ge", "Si", "Si", "Si", "Si", "Si", "Ge", "Ge", "Ge", "Ge", "Ge", "Si", "Si", "Si", "Si", "Si", "Ge", "Ge", "Ge", "Ge", "Ge", "Si", "Si", "Si", "Si", "Si", "Ge", "Ge", "Ge", "Ge", "Ge", "Ca", "Ca", "Ca", "Ca", "Ca", "Ge", "Ag", "Ag", "Ag", "Ag", "Ag", "Ca", "Ca", "Ca", "Ca", "Ag", "Ag", "Ag", "Ag", "Ca", "Ca", "Ca", "Ca", "Ag", "Ag", "Ag", "Ag"], "cartesian_positions_angstrom": [[-3.689, 8.114, -15.635], [0.199, 6.102, -15.576], [-3.226, 4.154, -15.203], [0.739, 2.226, -15.189], [3.185, 7.053, -14.74], [-0.791, 9.021, -14.705], [-0.839, 4.093, -13.434], [-4.659, 6.128, -13.264], [-2.041, 1.202, -12.708], [2.166, 5.049, -12.472], [-6.094, 3.241, -12.553], [-1.833, 6.896, -12.464], [-3.143, 3.976, -11.955], [-4.059, 6.087, -10.618], [-0.047, 9.472, -10.438], [0.177, 6.735, -10.448], [0.013, 1.022, -10.453], [-3.914, 10.199, -10.344], [-0.314, 3.836, -10.445], [-2.002, 6.066, -9.209], [-5.905, 5.76, -9.129], [-1.976, 1.752, -9.055], [1.964, 5.98, -8.986], [-1.952, 9.822, -8.99], [-1.938, 3.94, -7.778], [1.894, 3.877, -7.723], [-2.02, 7.862, -7.611], [-5.796, 3.92, -7.592], [1.96, 7.819, -7.461], [-0.058, 7.838, -6.209], [-3.843, 3.926, -6.263], [-3.992, 7.836, -6.268], [0.061, 0.003, -6.214], [-0.026, 3.925, -6.282], [-3.921, 1.96, -4.852], [-3.921, 5.881, -4.852], [-3.921, 9.802, -4.852], [0.0, 1.96, -4.852], [0.0, 5.881, -4.852], [1.96, 5.881, -3.465], [-1.96, 1.96, -3.465], [-1.96, 5.881, -3.465], [-1.96, 9.802, -3.465], [-5.881, 5.881, -3.465], [1.96, 7.841, -2.079], [-1.96, 3.921, -2.079], [-1.96, 7.841, -2.079], [-5.881, 3.921, -2.079], [1.96, 3.921, -2.079], [-3.921, 7.841, -0.693], [0.0, 0.0, -0.693], [0.0, 3.921, -0.693], [0.0, 7.841, -0.693], [-3.921, 3.921, -0.693], [-3.921, 9.802, 0.693], [0.0, 1.96, 0.693], [0.0, 5.881, 0.693], [-3.921, 1.96, 0.693], [-3.921, 5.881, 0.693], [-1.96, 5.881, 2.079], [-1.96, 9.802, 2.079], [-5.881, 5.881, 2.079], [1.96, 5.881, 2.079], [-1.96, 1.96, 2.079], [-1.96, 7.841, 3.465], [-5.881, 3.921, 3.465], [1.96, 3.921, 3.465], [1.96, 7.841, 3.465], [-1.96, 3.921, 3.465], [0.0, 3.921, 4.852], [0.0, 7.841, 4.852], [-3.921, 3.921, 4.852], [-3.921, 7.841, 4.852], [0.0, 0.0, 4.852], [0.004, 5.881, 6.237], [-3.927, 1.96, 6.245], [-3.926, 5.883, 6.245], [-3.923, 9.797, 6.244], [0.01, 1.957, 6.242], [-1.955, 1.942, 7.622], [1.957, 5.853, 7.637], [-1.957, 5.899, 7.619], [-5.881, 5.871, 7.653], [-1.97, 9.817, 7.644], [1.98, 7.813, 9.005], [-1.98, 3.925, 8.969], [1.95, 3.9, 9.053], [-1.948, 7.856, 9.018], [-5.89, 3.922, 9.061], [0.033, 7.844, 10.414], [-3.893, 3.906, 10.422], [-0.07, 3.933, 10.428], [-3.902, 7.844, 10.44], [3.898, 7.809, 10.481], [-3.69, 1.955, 11.837], [-0.441, 1.949, 11.843], [-3.913, 5.857, 11.831], [-0.039, 5.888, 11.841], [-3.887, 9.793, 11.908], [-1.873, 7.834, 12.983], [1.875, 3.905, 12.805], [-5.864, 3.844, 13.161], [-2.076, 4.011, 13.357], [1.923, 7.773, 13.419], [0.209, 2.079, 14.552], [-3.781, 9.259, 14.669], [-4.237, 6.199, 14.564], [-0.062, 5.877, 14.677], [-0.814, 9.428, 15.712], [3.417, 7.716, 16.04], [-5.506, 4.494, 16.844], [-1.777, 2.599, 16.852], [1.831, 4.391, 16.521], [-2.215, 6.692, 16.688], [-3.186, 9.501, 17.39], [0.775, 7.391, 16.992], [0.746, 2.519, 18.825], [-3.147, 4.577, 18.892], [3.124, 7.449, 19.252], [-0.698, 9.339, 19.209], [-4.188, 7.447, 19.78], [-0.216, 5.432, 19.713], [-5.666, 4.407, 20.096], [-1.747, 2.49, 20.104], [2.188, 5.434, 21.726], [-1.703, 7.39, 21.701]]}, "structure_relaxed_in_r2scan": {"lattice_angstrom": [[3.921, 7.841, 0.0], [-7.841, 3.921, 0.0], [0.498, -3.575, 37.769]], "species": ["Ca", "Ca", "Ca", "Ca", "Ag", "Ag", "Ge", "Ag", "Ca", "Ca", "Ca", "Ca", "Ag", "Ge", "Ge", "Ge", "Ge", "Ge", "Ca", "Si", "Si", "Si", "Si", "Si", "Ge", "Ge", "Ge", "Ge", "Ge", "Si", "Si", "Si", "Si", "Si", "Ge", "Ge", "Ge", "Ge", "Ge", "Si", "Si", "Si", "Si", "Si", "Ge", "Ge", "Ge", "Ge", "Ge", "Si", "Si", "Si", "Si", "Si", "Ge", "Ge", "Ge", "Ge", "Ge", "Si", "Si", "Si", "Si", "Si", "Ge", "Ge", "Ge", "Ge", "Ge", "Si", "Si", "Si", "Si", "Si", "Ge", "Ge", "Ge", "Ge", "Ge", "Si", "Si", "Si", "Si", "Si", "Ge", "Ge", "Ge", "Ge", "Ge", "Si", "Si", "Si", "Si", "Si", "Ge", "Ge", "Ge", "Ge", "Ge", "Ca", "Ca", "Ca", "Ca", "Ca", "Ge", "Ag", "Ag", "Ag", "Ag", "Ag", "Ca", "Ca", "Ca", "Ca", "Ag", "Ag", "Ag", "Ag", "Ca", "Ca", "Ca", "Ca", "Ag", "Ag", "Ag", "Ag"], "cartesian_positions_angstrom": [[-3.695, 8.068, -15.661], [0.171, 6.057, -15.588], [-3.191, 4.146, -15.218], [0.723, 2.218, -15.212], [3.174, 7.055, -14.759], [-0.785, 9.015, -14.717], [-0.818, 4.096, -13.381], [-4.663, 6.118, -13.282], [-2.02, 1.219, -12.73], [2.174, 5.075, -12.508], [-6.104, 3.214, -12.584], [-1.812, 6.893, -12.475], [-3.122, 3.99, -11.929], [-4.065, 6.085, -10.615], [-0.04, 9.468, -10.417], [0.18, 6.759, -10.435], [0.016, 1.021, -10.444], [-3.916, 10.207, -10.33], [-0.275, 3.853, -10.414], [-2.012, 6.058, -9.197], [-5.901, 5.766, -9.107], [-1.966, 1.767, -9.032], [1.964, 5.992, -8.964], [-1.956, 9.821, -8.977], [-1.938, 3.943, -7.764], [1.897, 3.883, -7.709], [-2.011, 7.857, -7.613], [-5.817, 3.922, -7.591], [1.965, 7.833, -7.458], [-0.052, 7.839, -6.206], [-3.861, 3.925, -6.258], [-3.975, 7.836, -6.263], [0.057, 0.003, -6.202], [-0.024, 3.924, -6.273], [-3.921, 1.96, -4.852], [-3.921, 5.881, -4.852], [-3.921, 9.802, -4.852], [0.0, 1.96, -4.852], [0.0, 5.881, -4.852], [1.96, 5.881, -3.465], [-1.96, 1.96, -3.465], [-1.96, 5.881, -3.465], [-1.96, 9.802, -3.465], [-5.881, 5.881, -3.465], [1.96, 7.841, -2.079], [-1.96, 3.921, -2.079], [-1.96, 7.841, -2.079], [-5.881, 3.921, -2.079], [1.96, 3.921, -2.079], [-3.921, 7.841, -0.693], [0.0, 0.0, -0.693], [0.0, 3.921, -0.693], [0.0, 7.841, -0.693], [-3.921, 3.921, -0.693], [-3.921, 9.802, 0.693], [0.0, 1.96, 0.693], [0.0, 5.881, 0.693], [-3.921, 1.96, 0.693], [-3.921, 5.881, 0.693], [-1.96, 5.881, 2.079], [-1.96, 9.802, 2.079], [-5.881, 5.881, 2.079], [1.96, 5.881, 2.079], [-1.96, 1.96, 2.079], [-1.96, 7.841, 3.465], [-5.881, 3.921, 3.465], [1.96, 3.921, 3.465], [1.96, 7.841, 3.465], [-1.96, 3.921, 3.465], [0.0, 3.921, 4.852], [0.0, 7.841, 4.852], [-3.921, 3.921, 4.852], [-3.921, 7.841, 4.852], [0.0, 0.0, 4.852], [0.001, 5.883, 6.234], [-3.926, 1.961, 6.243], [-3.926, 5.883, 6.241], [-3.925, 9.796, 6.24], [0.01, 1.96, 6.239], [-1.953, 1.954, 7.618], [1.954, 5.866, 7.629], [-1.958, 5.893, 7.618], [-5.878, 5.874, 7.645], [-1.972, 9.809, 7.637], [1.978, 7.83, 9.0], [-1.976, 3.925, 8.982], [1.946, 3.912, 9.038], [-1.95, 7.848, 9.018], [-5.888, 3.92, 9.042], [0.035, 7.839, 10.41], [-3.904, 3.914, 10.412], [-0.055, 3.945, 10.427], [-3.911, 7.833, 10.421], [3.906, 7.81, 10.455], [-3.755, 1.956, 11.836], [-0.381, 1.95, 11.839], [-3.992, 5.85, 11.822], [0.03, 5.892, 11.852], [-3.836, 9.802, 11.888], [-1.908, 7.773, 12.922], [1.911, 3.911, 12.797], [-5.849, 3.845, 13.173], [-2.075, 4.013, 13.287], [1.928, 7.802, 13.37], [0.21, 2.077, 14.498], [-3.728, 9.219, 14.68], [-4.222, 6.17, 14.578], [-0.076, 5.885, 14.654], [-0.837, 9.37, 15.697], [3.428, 7.722, 15.998], [-5.508, 4.49, 16.842], [-1.789, 2.609, 16.814], [1.81, 4.361, 16.511], [-2.225, 6.676, 16.698], [-3.196, 9.492, 17.383], [0.781, 7.379, 16.965], [0.723, 2.496, 18.829], [-3.162, 4.552, 18.919], [3.101, 7.438, 19.226], [-0.704, 9.309, 19.226], [-4.198, 7.476, 19.807], [-0.21, 5.444, 19.733], [-5.662, 4.459, 20.105], [-1.73, 2.523, 20.11], [2.178, 5.466, 21.762], [-1.701, 7.425, 21.798]]}}, {"contact_face": "(001)", "contact_strains_percent": [4.1, -4.5], "area_angstrom2": 92.2, "formula": "Ag22Ca26Ge56Si48", "electron_barrier_eV": 0.32, "hole_barrier_eV": 0.71, "interface_energy_J_per_m2": -0.21, "rough_electron_barriers_at_the_semiconductors_upper_and_lower_faces_from_the_field_in_its_middle_eV": [0.41, 0.23], "k_mesh": [4, 2, 1], "largest_force_eV_per_angstrom": 0.056, "relaxation_settled": true, "thickest_mixed_layer_angstrom": 2.6, "contact_atoms": 48, "contact_atoms_over_3.6_angstrom_from_the_semiconductors": 22, "structure_from_the_learned_potential": {"lattice_angstrom": [[7.841, 0.0, 0.0], [0.0, 11.762, 0.0], [-3.864, 3.615, 37.769]], "species": ["Ca", "Ca", "Ag", "Ag", "Ca", "Ca", "Ag", "Ag", "Ag", "Ag", "Ag", "Ag", "Ca", "Ca", "Ca", "Ca", "Ca", "Ca", "Ge", "Ge", "Ge", "Ge", "Ge", "Ge", "Si", "Si", "Si", "Si", "Si", "Si", "Ge", "Ge", "Ge", "Ge", "Ge", "Ge", "Si", "Si", "Si", "Si", "Si", "Si", "Ge", "Ge", "Ge", "Ge", "Ge", "Ge", "Si", "Si", "Si", "Si", "Si", "Si", "Ge", "Ge", "Ge", "Ge", "Ge", "Ge", "Si", "Si", "Si", "Si", "Si", "Si", "Ge", "Ge", "Ge", "Ge", "Ge", "Ge", "Si", "Si", "Si", "Si", "Si", "Si", "Ge", "Ge", "Ge", "Ge", "Ge", "Ge", "Si", "Si", "Si", "Si", "Si", "Si", "Ge", "Ge", "Ge", "Ge", "Ge", "Ge", "Si", "Si", "Si", "Si", "Si", "Si", "Ge", "Ge", "Ge", "Ge", "Ge", "Ge", "Si", "Si", "Si", "Si", "Si", "Si", "Ge", "Ge", "Ge", "Ge", "Ge", "Ge", "Ca", "Ca", "Ca", "Ag", "Ca", "Ag", "Ge", "Ca", "Ag", "Ge", "Ca", "Ca", "Ag", "Ag", "Ca", "Ag", "Ca", "Ca", "Ca", "Ca", "Ag", "Ag", "Ag", "Ag", "Ca", "Ca", "Ca", "Ca", "Ag", "Ag", "Ag", "Ag"], "cartesian_positions_angstrom": [[5.879, 4.466, -15.057], [1.95, 4.46, -15.097], [3.792, 7.179, -15.061], [7.948, 7.185, -15.078], [7.867, 10.421, -15.103], [3.907, 10.412, -15.001], [1.959, 1.123, -14.828], [5.893, 1.124, -14.826], [3.917, 2.464, -13.268], [7.844, 2.469, -13.261], [3.9, 5.423, -12.931], [7.85, 5.428, -12.935], [5.88, 7.824, -12.596], [1.95, 7.839, -12.496], [1.952, 11.654, -11.735], [5.888, 11.649, -11.748], [5.879, 3.98, -11.203], [1.958, 3.974, -11.197], [7.835, 9.337, -10.513], [3.93, 9.336, -10.519], [7.84, 1.748, -10.512], [3.923, 1.743, -10.517], [7.835, 6.48, -10.431], [3.928, 6.482, -10.432], [1.962, 9.703, -9.086], [5.882, 9.706, -9.077], [5.88, 1.875, -9.064], [1.962, 1.874, -9.064], [1.962, 6.056, -9.022], [5.882, 6.053, -9.014], [5.883, 3.937, -7.715], [1.963, 3.938, -7.717], [1.962, 11.697, -7.662], [5.882, 11.7, -7.658], [1.961, 7.889, -7.525], [5.881, 7.889, -7.521], [3.92, -0.019, -6.26], [3.922, 3.932, -6.288], [3.92, 7.851, -6.188], [0.001, -0.019, -6.261], [0.002, 3.932, -6.288], [0.001, 7.852, -6.189], [3.921, 1.96, -4.852], [3.921, 5.881, -4.852], [3.921, 9.802, -4.852], [0.0, 1.96, -4.852], [0.0, 5.881, -4.852], [0.0, 9.802, -4.852], [5.881, 9.802, -3.465], [5.881, 1.96, -3.465], [5.881, 5.881, -3.465], [1.96, 9.802, -3.465], [1.96, 1.96, -3.465], [1.96, 5.881, -3.465], [5.881, 0.0, -2.079], [5.881, 3.921, -2.079], [5.881, 7.841, -2.079], [1.96, 0.0, -2.079], [1.96, 3.921, -2.079], [1.96, 7.841, -2.079], [0.0, 7.841, -0.693], [0.0, 0.0, -0.693], [0.0, 3.921, -0.693], [3.921, 7.841, -0.693], [3.921, 0.0, -0.693], [3.921, 3.921, -0.693], [0.0, 9.802, 0.693], [0.0, 1.96, 0.693], [0.0, 5.881, 0.693], [3.921, 9.802, 0.693], [3.921, 1.96, 0.693], [3.921, 5.881, 0.693], [1.96, 5.881, 2.079], [1.96, 9.802, 2.079], [1.96, 1.96, 2.079], [5.881, 5.881, 2.079], [5.881, 9.802, 2.079], [5.881, 1.96, 2.079], [1.96, 7.841, 3.465], [1.96, 0.0, 3.465], [1.96, 3.921, 3.465], [5.881, 7.841, 3.465], [5.881, 0.0, 3.465], [5.881, 3.921, 3.465], [3.921, 3.921, 4.852], [3.921, 7.841, 4.852], [3.921, 0.0, 4.852], [7.841, 3.921, 4.852], [7.841, 7.841, 4.852], [7.841, 0.0, 4.852], [3.955, 5.879, 6.254], [3.946, 9.787, 6.252], [3.941, 1.97, 6.246], [7.807, 5.882, 6.244], [7.822, 9.786, 6.234], [7.812, 1.972, 6.23], [1.953, 5.88, 7.56], [1.944, 2.024, 7.566], [1.951, 9.731, 7.581], [5.899, 9.79, 7.691], [5.886, 1.975, 7.691], [5.889, 5.863, 7.728], [1.914, 0.001, 8.791], [1.992, 7.764, 9.0], [1.9, 3.984, 8.97], [5.906, 11.762, 9.093], [5.956, 7.846, 9.135], [5.875, 3.896, 9.166], [3.775, 0.02, 10.25], [0.134, -0.02, 10.39], [3.926, 7.789, 10.465], [0.129, 7.731, 10.544], [3.796, 3.94, 10.436], [0.055, 3.919, 10.545], [3.372, 9.882, 11.636], [0.698, 9.824, 11.729], [3.162, 1.861, 11.63], [0.583, 1.878, 11.833], [3.883, 5.874, 11.963], [0.133, 5.783, 12.112], [5.588, 1.352, 12.913], [5.985, 7.905, 13.094], [2.254, 3.909, 13.25], [5.806, 4.758, 13.498], [2.059, 7.868, 13.54], [7.218, 10.59, 13.764], [4.468, 10.395, 13.83], [2.027, -0.242, 15.298], [7.875, 2.062, 14.626], [5.576, 3.063, 15.633], [-0.003, 5.415, 15.785], [4.061, 5.644, 16.026], [3.996, 8.813, 15.856], [-0.001, 8.809, 15.848], [5.817, 11.556, 16.187], [2.311, 3.035, 16.006], [0.065, 2.282, 17.962], [4.026, 2.337, 18.276], [1.989, 7.986, 18.104], [5.929, 8.138, 18.22], [0.358, 10.673, 18.035], [3.594, 10.678, 18.094], [1.962, 4.806, 18.225], [6.026, 4.802, 18.197], [0.049, 5.586, 20.589], [3.989, 5.528, 20.552], [1.978, 11.583, 20.54], [5.947, 11.477, 20.272], [0.115, 8.996, 20.41], [3.892, 8.989, 20.419], [1.928, 3.093, 20.505], [6.053, 3.07, 20.488]]}, "structure_relaxed_in_r2scan": {"lattice_angstrom": [[7.841, 0.0, 0.0], [0.0, 11.762, 0.0], [-3.873, 3.612, 37.772]], "species": ["Ca", "Ca", "Ag", "Ag", "Ca", "Ca", "Ag", "Ag", "Ag", "Ag", "Ag", "Ag", "Ca", "Ca", "Ca", "Ca", "Ca", "Ca", "Ge", "Ge", "Ge", "Ge", "Ge", "Ge", "Si", "Si", "Si", "Si", "Si", "Si", "Ge", "Ge", "Ge", "Ge", "Ge", "Ge", "Si", "Si", "Si", "Si", "Si", "Si", "Ge", "Ge", "Ge", "Ge", "Ge", "Ge", "Si", "Si", "Si", "Si", "Si", "Si", "Ge", "Ge", "Ge", "Ge", "Ge", "Ge", "Si", "Si", "Si", "Si", "Si", "Si", "Ge", "Ge", "Ge", "Ge", "Ge", "Ge", "Si", "Si", "Si", "Si", "Si", "Si", "Ge", "Ge", "Ge", "Ge", "Ge", "Ge", "Si", "Si", "Si", "Si", "Si", "Si", "Ge", "Ge", "Ge", "Ge", "Ge", "Ge", "Si", "Si", "Si", "Si", "Si", "Si", "Ge", "Ge", "Ge", "Ge", "Ge", "Ge", "Si", "Si", "Si", "Si", "Si", "Si", "Ge", "Ge", "Ge", "Ge", "Ge", "Ge", "Ca", "Ca", "Ca", "Ag", "Ca", "Ag", "Ge", "Ca", "Ag", "Ge", "Ca", "Ca", "Ag", "Ag", "Ca", "Ag", "Ca", "Ca", "Ca", "Ca", "Ag", "Ag", "Ag", "Ag", "Ca", "Ca", "Ca", "Ca", "Ag", "Ag", "Ag", "Ag"], "cartesian_positions_angstrom": [[5.873, 4.479, -15.061], [1.955, 4.486, -15.118], [3.81, 7.17, -15.096], [7.929, 7.191, -15.121], [7.875, 10.435, -15.113], [3.902, 10.417, -14.99], [1.961, 1.098, -14.817], [5.885, 1.098, -14.791], [3.904, 2.505, -13.309], [7.858, 2.51, -13.314], [3.887, 5.457, -12.954], [7.864, 5.467, -12.975], [5.877, 7.831, -12.677], [1.95, 7.867, -12.61], [1.951, 11.66, -11.748], [5.888, 11.653, -11.751], [5.884, 3.989, -11.271], [1.952, 3.986, -11.254], [7.83, 9.272, -10.498], [3.928, 9.272, -10.501], [7.836, 1.77, -10.518], [3.924, 1.77, -10.525], [7.835, 6.518, -10.44], [3.922, 6.515, -10.434], [1.959, 9.69, -9.07], [5.879, 9.694, -9.058], [5.879, 1.88, -9.06], [1.961, 1.879, -9.066], [1.958, 6.052, -9.009], [5.879, 6.049, -9.008], [5.881, 3.931, -7.718], [1.961, 3.931, -7.72], [1.961, 11.702, -7.665], [5.88, 11.705, -7.658], [1.958, 7.88, -7.517], [5.88, 7.878, -7.514], [3.92, -0.023, -6.257], [3.921, 3.933, -6.293], [3.919, 7.849, -6.18], [0.001, -0.023, -6.259], [0.0, 3.932, -6.293], [-0.001, 7.849, -6.178], [3.921, 1.96, -4.852], [3.921, 5.881, -4.852], [3.921, 9.802, -4.852], [0.0, 1.96, -4.852], [0.0, 5.881, -4.852], [0.0, 9.802, -4.852], [5.881, 9.802, -3.465], [5.881, 1.96, -3.465], [5.881, 5.881, -3.465], [1.96, 9.802, -3.465], [1.96, 1.96, -3.465], [1.96, 5.881, -3.465], [5.881, 0.0, -2.079], [5.881, 3.921, -2.079], [5.881, 7.841, -2.079], [1.96, 0.0, -2.079], [1.96, 3.921, -2.079], [1.96, 7.841, -2.079], [0.0, 7.841, -0.693], [0.0, 0.0, -0.693], [0.0, 3.921, -0.693], [3.921, 7.841, -0.693], [3.921, 0.0, -0.693], [3.921, 3.921, -0.693], [0.0, 9.802, 0.693], [0.0, 1.96, 0.693], [0.0, 5.881, 0.693], [3.921, 9.802, 0.693], [3.921, 1.96, 0.693], [3.921, 5.881, 0.693], [1.96, 5.881, 2.079], [1.96, 9.802, 2.079], [1.96, 1.96, 2.079], [5.881, 5.881, 2.079], [5.881, 9.802, 2.079], [5.881, 1.96, 2.079], [1.96, 7.841, 3.465], [1.96, 0.0, 3.465], [1.96, 3.921, 3.465], [5.881, 7.841, 3.465], [5.881, 0.0, 3.465], [5.881, 3.921, 3.465], [3.921, 3.921, 4.852], [3.921, 7.841, 4.852], [3.921, 0.0, 4.852], [7.841, 3.921, 4.852], [7.841, 7.841, 4.852], [7.841, 0.0, 4.852], [3.96, 5.881, 6.249], [3.943, 9.787, 6.252], [3.942, 1.97, 6.249], [7.807, 5.884, 6.241], [7.822, 9.788, 6.231], [7.813, 1.973, 6.234], [1.958, 5.876, 7.551], [1.946, 2.031, 7.571], [1.947, 9.734, 7.579], [5.9, 9.792, 7.685], [5.888, 1.974, 7.694], [5.891, 5.864, 7.726], [1.91, 0.004, 8.793], [1.992, 7.764, 8.995], [1.906, 3.992, 8.979], [5.905, 11.759, 9.093], [5.954, 7.851, 9.124], [5.876, 3.9, 9.162], [3.767, 0.023, 10.249], [0.142, -0.02, 10.388], [3.923, 7.797, 10.453], [0.132, 7.717, 10.525], [3.804, 3.947, 10.441], [0.055, 3.925, 10.54], [3.36, 9.883, 11.657], [0.685, 9.807, 11.721], [3.154, 1.864, 11.645], [0.582, 1.89, 11.835], [3.876, 5.904, 11.951], [0.129, 5.783, 12.124], [5.576, 1.307, 12.944], [5.987, 7.924, 13.042], [2.29, 3.941, 13.257], [5.8, 4.701, 13.456], [2.06, 7.876, 13.561], [7.29, 10.597, 13.834], [4.465, 10.37, 13.864], [2.071, -0.175, 15.314], [7.902, 2.058, 14.61], [5.554, 3.024, 15.581], [-0.023, 5.388, 15.76], [4.085, 5.617, 16.07], [4.078, 8.756, 15.879], [-0.053, 8.781, 15.857], [5.808, 11.572, 16.212], [2.285, 3.052, 16.002], [0.046, 2.279, 17.939], [4.042, 2.365, 18.276], [1.977, 7.971, 18.089], [5.94, 8.132, 18.273], [0.373, 10.662, 18.002], [3.579, 10.664, 18.069], [1.938, 4.805, 18.234], [6.064, 4.821, 18.228], [0.042, 5.598, 20.607], [3.987, 5.508, 20.563], [1.964, 11.624, 20.5], [5.947, 11.486, 20.254], [0.149, 9.049, 20.382], [3.854, 9.025, 20.397], [1.901, 3.122, 20.498], [6.079, 3.101, 20.482]]}}], "notes_on_the_results": {"notes": ["in all of its cells the two crystals have mixed, so the interface isn't abrupt: the barrier there is that of the mixed layer found, and not of the contact's own crystal and face, and the interface energy includes the heat of that reaction, as far as this thin cell and short search let it go", "the search could add or remove atoms at the chemical potentials given, as if from a reservoir, and the interface energy includes what that gained; had the two crystals been their only source, with pure elements left over, the same cells would give −0.11 J/m², or less if those elements reacted in turn"]}, "run_times": ["structure search with the learned potential PET-MAD, 6 runs (126 to 160 atoms): 532 to 751 s each on 16 vCPUs (AMD EPYC, Intel Xeon).", "r²SCAN relaxation in our DFT code, 4 runs (126 to 157 atoms): 145 to 349 s each on 16 vCPUs (AMD EPYC, Intel Xeon).", "r²SCAN single point in our DFT code (142 atoms): 912 s on 16 vCPUs (AMD EPYC).", "r²SCAN single point in our DFT code, 3 runs (126 to 157 atoms): 148 to 217 s each on 16 vCPUs (AMD EPYC, Intel Xeon)."]}